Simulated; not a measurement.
{"formula": "Sc3Au2Al4", "space_group": "C2/m", "property": "electric field gradients and quadrupole couplings", "method": {"name": "r²SCAN", "program": "dft", "known_error": "These runs use's own PAW data, which differ from the ground state's."}, "notes": ["The gradients are for atoms at rest. Vzz is the tensor's principal value of largest size. A coupling is the size of eQVzz/h, for the isotope's tabulated quadrupole moment Q (Stone, IAEA, INDC(NDS)-0833, 2021). A site's number counts its element's sites in the structure's order.", "Spin–orbit coupling is left out, which can move the gradients at and beside Au. In our tests it moved some heavy elements' by next to nothing, and Bi's in Bi₂Se₃ by over half."], "values": {"sites": {"Sc1": {"Vzz_1e21_V_per_m2": -2.26, "asymmetry": 0.12, "isotope": "45Sc", "quadrupole_coupling_size_MHz": 12.0, "highest_NQR_line_MHz": 2.58}, "Sc2": {"Vzz_1e21_V_per_m2": -2.44, "asymmetry": 0.01, "isotope": "45Sc", "quadrupole_coupling_size_MHz": 13.0, "highest_NQR_line_MHz": 2.79}, "Au": {"Vzz_1e21_V_per_m2": 27.8, "asymmetry": 0.27, "Vzz_axis": "at 88° to its shortest bond (to Al)", "isotope": "197Au", "quadrupole_coupling_size_MHz": 367, "highest_NQR_line_MHz": 186}, "Al1": {"Vzz_1e21_V_per_m2": 3.22, "asymmetry": 0.24, "isotope": "27Al", "quadrupole_coupling_size_MHz": 11.4, "highest_NQR_line_MHz": 3.39}, "Al2": {"Vzz_1e21_V_per_m2": 2.58, "asymmetry": 0.6, "isotope": "27Al", "quadrupole_coupling_size_MHz": 9.13, "highest_NQR_line_MHz": 2.58}}}, "structure": {"cell": {"a": 10.07, "b": 4.449, "c": 8.309, "beta": 116.94}, "sites": [["Sc", "2a", 0, 0, 0], ["Sc", "4i", 0.3334, 0, 0.3344], ["Au", "4i", 0.3906, 0, 0.7227], ["Al", "4i", 0.0446, 0, 0.3757], ["Al", "4i", 0.269, 0, 0.9325]], "relaxed_in": "r²SCAN", "starting_structure": "a calculated one from the Alexandria database"}, "ground_state": {"method": "r²SCAN", "program": "dft", "energy_above_hull_meV_per_atom": 46, "magnetic_order": "none"}, "notes_on_the_results": {"notes": ["By Löwdin's projections in the DFT code, Au's d orbitals hold 9.56 electrons, and dxy + dx²−y² − (dxz + dyz)/2 − dz² is −0.08, with z along the axis of Vzz. These counts move charge from anions to cations, so they compare only between sites with like neighbours, and to about 0.03 electron. A positive imbalance makes Vzz more positive, but uneven p orbitals, which aren't counted, often outweigh it.", "The gradient at Au is less sure than the known error says. Those of linear gold(I) were 11 to 38% too small, and those of square-planar gold(III) up to 1.9 mm/s off, most of all where the measured one is near zero.", "At Sc1, Sc2, Al1 and Al2, a coarser mesh of k-points may change the gradient by up to a quarter, or by 0.04 × 10²¹ V/m² where it is small."]}, "run_times": {"this_property": ["r²SCAN single point with electric field gradients (9 atoms, 2,592 k-points): 89 s on 16 vCPUs (Intel Xeon).", "r²SCAN single point with electric field gradients on a coarser k-mesh as a check (9 atoms, 1,176 k-points): 1.7 min on 4 vCPUs (Intel Xeon).", "r²SCAN single point (9 atoms, 576 k-points): 13 s on 16 vCPUs (AMD EPYC).", "Together these used 34 vCPU-minutes."]}}